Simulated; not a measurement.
{"formula": "Sn4SbTe7", "space_group": "P-3m1", "property": "electric field gradients and quadrupole couplings", "method": {"name": "r²SCAN+rVV10", "program": "dft", "known_error": "In our tests on 74 crystals, 83 quadrupole couplings of various elements lay typically 10% from the measured ones, and within 25% four times in five, though small ones can be far off."}, "notes": ["The gradients are for atoms at rest. Vzz is the tensor's principal value of largest size. A coupling is the size of eQVzz/h, for the isotope's tabulated quadrupole moment Q (Stone, IAEA, INDC(NDS)-0833, 2021). A site's number counts its element's sites in the structure's order.", "Spin–orbit coupling is left out, which can move the gradients at and beside Sn, Sb and Te. In our tests it moved some heavy elements' by next to nothing, and Bi's in Bi₂Se₃ by over half."], "caution": "Some of these results are doubtful; see the notes after them.", "structure": {"cell": {"a": 4.264, "c": 24.431}, "sites": [["Sn", "2d", "1/3", "2/3", 0.1653], ["Sn", "2d", "1/3", "2/3", 0.4207], ["Sb", "1a", 0, 0, 0], ["Te", "1b", 0, 0, 0.5], ["Te", "2c", 0, 0, 0.2318], ["Te", "2d", "1/3", "2/3", 0.6467], ["Te", "2d", "1/3", "2/3", 0.9248]], "relaxed_in": "r²SCAN+rVV10", "starting_structure": "a calculated one from the Alexandria database"}, "values": {"sites": {"Sn1": {"Vzz_1e21_V_per_m2": -1.04, "asymmetry": 0.0}, "Sn2": {"Vzz_1e21_V_per_m2": 0.28, "asymmetry": 0.0}, "Sb": {"Vzz_1e21_V_per_m2": 2.64, "asymmetry": 0.0, "Vzz_axis": "along c", "isotope": "121Sb", "quadrupole_coupling_size_MHz": 34.6, "highest_NQR_line_MHz": 10.4}, "Te1": {"Vzz_1e21_V_per_m2": null}, "Te2": {"Vzz_1e21_V_per_m2": 3.86, "asymmetry": 0.0}, "Te3": {"Vzz_1e21_V_per_m2": -5.18, "asymmetry": 0.0}, "Te4": {"Vzz_1e21_V_per_m2": 7.94, "asymmetry": 0.0}}}, "ground_state": {"method": "r²SCAN+rVV10", "program": "dft", "energy_above_hull_meV_per_atom": 5, "magnetic_order": "none"}, "notes_on_the_results": {"notes": ["In 10²¹ V/m², Vzz comes out as +2.4 (asymmetry 0.00) at Te1. That isn't given as a value, since it changes much with the k-points.", "At Sb, a coarser mesh of k-points changes the gradient by 17%.", "By Löwdin's projections, Sb's p orbital along the axis of Vzz holds 0.92 electrons, and the two across it 0.94 each on average. These counts move charge from anions to cations, so they compare only between sites with like neighbours, and to about 0.03 electron. In our tests an imbalance of under 0.2 electron followed the gradient poorly.", "At Sn1, Sn2, Te2, Te3 and Te4, a coarser mesh of k-points may change the gradient by up to a quarter, or by 0.04 × 10²¹ V/m² where it is small."]}, "run_times": {"this_property": ["r²SCAN+rVV10 single point with electric field gradients, 2 runs (12 atoms): 14 s (288 k-points) and 18 s (576 k-points) on 16 vCPUs (AMD EPYC).", "r²SCAN+rVV10 single point (12 atoms, 288 k-points): 18 s on 16 vCPUs (AMD EPYC).", "Together these used 13 vCPU-minutes."]}}